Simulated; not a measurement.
{"formula": "Ca4Al2(CO3)(OH)12·5H2O", "space_group": "P1", "property": "dielectric response", "method": {"name": "r²SCAN perturbation theory for the field, and r²SCAN+rVV10 finite displacements for the vibrations, at 0 K", "program": "dft"}, "notes": ["Harmonic stretches of bonds to H lie several per cent above the real ones.", "Any group that turns in the real crystal, and would add to the static permittivity, is held here in one orientation.", "The indices and the reflectance, at normal incidence, hold well below the gap and above the vibrations, and the polarisability is by Clausius and Mossotti's relation. A single permittivity is a mean over directions, and the single index and the reflectance follow from the mean electronic permittivity. The principal indices are listed lowest first, and the birefringence is their spread.", "Tensors have x along a and y in the plane of a and b, and a Born tensor is that of the atom at its site's listed position, with a row for each direction of the field. An element's sites are numbered in the structure's order.", "The listed frequencies are harmonic, at Γ and transverse, with each degenerate set given once. Stability away from Γ wasn't calculated.", "The static permittivity is for a cell that keeps its shape, so it leaves out any part from a piezoelectric strain.", "The remaining notes are on the crystal's structure and ground state.", "The gap in r²SCAN+rVV10 is typically 20 to 30% too narrow, by our tests."], "structure": {"cell": {"a": 5.716, "b": 8.35, "c": 9.65, "alpha": 65.93, "beta": 82.24, "gamma": 81.07}, "sites": [["Ca", "1a", 0, 0, 0], ["Ca", "1a", 0.0386, 0.239, 0.611], ["Ca", "1a", 0.5039, 0.5049, 0.4966], ["Ca", "1a", 0.5454, 0.7385, 0.1036], ["Al", "1a", 0.0262, 0.6182, 0.3017], ["Al", "1a", 0.5173, 0.1233, 0.8056], ["H", "1a", -0.0051, 0.5984, 0.8359], ["H", "1a", 0.0025, 0.6216, 0.5596], ["H", "1a", 0.0545, 0.6339, 0.0329], ["H", "1a", 0.0825, 0.2534, 0.121], ["H", "1a", 0.1911, 0.3427, 0.8411], ["H", "1a", 0.2098, 0.878, 0.2984], ["H", "1a", 0.2428, 0.1244, 0.3372], ["H", "1a", 0.2581, 0.6175, 0.7777], ["H", "1a", 0.312, 0.8334, 0.5721], ["H", "1a", 0.3459, 0.3963, 0.2669], ["H", "1a", 0.361, 0.8599, 0.8031], ["H", "1a", 0.4692, 0.4863, 0.9784], ["H", "1a", 0.5092, 0.1275, 0.2949], ["H", "1a", 0.5431, 0.1322, 0.5371], ["H", "1a", 0.4864, 0.1034, 0.0769], ["H", "1a", 0.5804, 0.7617, 0.6176], ["H", "1a", 0.6811, 0.3903, 0.8], ["H", "1a", 0.7212, 0.4089, 0.0355], ["H", "1a", 0.7095, 0.8374, 0.3437], ["H", "1a", 0.8377, 0.9098, 0.7586], ["H", "1a", 0.849, 0.3566, 0.308], ["H", "1a", 0.8803, 0.147, 0.2315], ["C", "1a", 0.9028, 0.945, 0.5038], ["O", "1a", 0.0891, 0.5498, 0.508], ["O", "1a", 0.1004, 0.006, 0.4983], ["O", "1a", 0.1538, 0.5522, 0.8683], ["O", "1a", 0.1774, 0.8315, 0.2277], ["O", "1a", 0.2075, 0.2311, 0.83], ["O", "1a", 0.3368, 0.5085, 0.2762], ["O", "1a", 0.3587, 0.1808, 0.2499], ["O", "1a", 0.3689, 0.9094, 0.8763], ["O", "1a", 0.4209, 0.7248, 0.6188], ["O", "1a", 0.4538, 0.1919, 0.5977], ["O", "1a", 0.5838, 0.053, 0.0117], ["O", "1a", 0.6257, 0.5186, 0.9755], ["O", "1a", 0.6662, 0.3372, 0.7303], ["O", "1a", 0.7158, 0.733, 0.3225], ["O", "1a", 0.7636, 0.0273, 0.3957], ["O", "1a", 0.8265, 0.0106, 0.7854], ["O", "1a", 0.8462, 0.8053, 0.6168], ["O", "1a", 0.8751, 0.4059, 0.378], ["O", "1a", 0.9253, 0.2227, 0.1223], ["O", "1a", 0.9588, 0.687, 0.0968]], "relaxed_in": "r²SCAN+rVV10", "starting_structure": "a measured one from the Crystallography Open Database"}, "values": {"static_permittivity": 6.35, "electronic_permittivity": 2.5, "ionic_permittivity": 3.85, "refractive_index": 1.58, "principal_refractive_indices": [1.56, 1.589, 1.592], "birefringence": 0.032, "reflectance_below_the_gap": 0.051, "electronic_polarisability_Å3_per_formula_unit": 32.9, "static_permittivity_tensor": [[6.56, -0.28, -0.15], [-0.28, 6.12, -0.52], [-0.15, -0.52, 6.38]], "electronic_permittivity_tensor": [[2.53, 0.02, 0], [0.02, 2.45, -0.04], [0, -0.04, 2.51]], "born_charges_e": [{"site": "Ca1", "mean": 2.29, "tensor": [[2.39, 0.01, 0.02], [0.03, 2.05, -0.15], [0.01, -0.09, 2.42]]}, {"site": "Ca2", "mean": 2.29, "tensor": [[2.4, 0.12, 0.05], [0.05, 2.19, -0.11], [0.02, -0.13, 2.27]]}, {"site": "Ca3", "mean": 2.26, "tensor": [[2.4, -0.01, -0.01], [0, 2.16, -0.13], [0.01, -0.18, 2.24]]}, {"site": "Ca4", "mean": 2.29, "tensor": [[2.41, -0.01, 0.01], [0.02, 2.1, -0.16], [-0.01, -0.16, 2.34]]}, {"site": "Al1", "mean": 2.74, "tensor": [[2.87, 0, 0], [0.01, 2.59, -0.16], [-0.02, -0.19, 2.75]]}, {"site": "Al2", "mean": 2.75, "tensor": [[2.88, 0, 0], [0, 2.51, -0.19], [-0.05, -0.15, 2.86]]}, {"site": "H1", "mean": 0.48, "tensor": [[0.48, -0.03, -0.05], [-0.03, 0.45, -0.03], [0.01, -0.04, 0.51]]}, {"site": "H2", "mean": 0.49, "tensor": [[0.35, -0.08, 0], [-0.12, 0.78, 0.14], [0.03, 0.02, 0.33]]}, {"site": "H3", "mean": 0.47, "tensor": [[0.34, -0.01, -0.05], [-0.01, 0.49, 0.19], [-0.04, 0.18, 0.59]]}, {"site": "H4", "mean": 0.48, "tensor": [[0.56, 0.01, 0.03], [-0.03, 0.42, 0], [0.07, 0.02, 0.45]]}, {"site": "H5", "mean": 0.53, "tensor": [[0.32, 0.03, -0.01], [0, 0.91, 0.06], [-0.02, 0.05, 0.36]]}, {"site": "H6", "mean": 0.35, "tensor": [[0.36, -0.06, -0.09], [-0.05, 0.39, -0.05], [-0.07, -0.02, 0.3]]}, {"site": "H7", "mean": 0.68, "tensor": [[0.79, 0.16, -0.59], [0.15, 0.39, -0.18], [-0.48, -0.12, 0.86]]}, {"site": "H8", "mean": 0.67, "tensor": [[0.65, 0.11, -0.43], [0.11, 0.39, -0.15], [-0.46, -0.15, 0.95]]}, {"site": "H9", "mean": 0.64, "tensor": [[0.85, -0.52, 0.3], [-0.39, 0.64, -0.14], [0.26, -0.19, 0.44]]}, {"site": "H10", "mean": 0.52, "tensor": [[0.34, 0.07, -0.01], [0.04, 0.89, 0.04], [-0.01, 0.01, 0.34]]}, {"site": "H11", "mean": 0.37, "tensor": [[0.37, -0.01, -0.03], [0.01, 0.4, -0.03], [-0.02, 0, 0.35]]}, {"site": "H12", "mean": 0.45, "tensor": [[0.51, -0.06, 0.11], [-0.07, 0.36, 0.06], [0.11, 0.05, 0.47]]}, {"site": "H13", "mean": 0.59, "tensor": [[0.88, -0.17, 0.25], [-0.14, 0.42, -0.03], [0.28, -0.04, 0.47]]}, {"site": "H14", "mean": 0.42, "tensor": [[0.42, -0.09, -0.07], [-0.06, 0.45, 0.11], [-0.03, 0.06, 0.38]]}, {"site": "H15", "mean": 0.44, "tensor": [[0.35, -0.01, -0.05], [-0.01, 0.43, 0.14], [-0.03, 0.14, 0.55]]}, {"site": "H16", "mean": 0.75, "tensor": [[1.53, 0.3, -0.05], [0.39, 0.4, 0.05], [-0.25, 0, 0.31]]}, {"site": "H17", "mean": 0.39, "tensor": [[0.35, -0.03, -0.02], [-0.03, 0.42, 0], [-0.01, 0.03, 0.39]]}, {"site": "H18", "mean": 0.62, "tensor": [[0.62, -0.31, 0.22], [-0.33, 0.68, -0.2], [0.24, -0.24, 0.56]]}, {"site": "H19", "mean": 0.48, "tensor": [[0.39, 0.17, 0.04], [0.09, 0.66, 0.14], [0.04, 0.18, 0.38]]}, {"site": "H20", "mean": 0.48, "tensor": [[0.32, 0, 0.01], [-0.01, 0.53, 0.21], [0.03, 0.33, 0.59]]}, {"site": "H21", "mean": 0.36, "tensor": [[0.33, -0.04, -0.06], [-0.04, 0.43, -0.07], [-0.04, -0.06, 0.33]]}, {"site": "H22", "mean": 0.72, "tensor": [[0.36, 0.05, -0.26], [0.1, 0.43, -0.27], [-0.39, -0.23, 1.37]]}, {"site": "C", "mean": 2.06, "tensor": [[2.75, 0.74, 0.4], [0.65, 1.18, -1.0], [0.42, -0.99, 2.25]]}, {"site": "O1", "mean": -1.47, "tensor": [[-1.47, 0, -0.07], [0.03, -1.48, 0.01], [-0.09, 0.15, -1.45]]}, {"site": "O2", "mean": -1.58, "tensor": [[-2.36, -0.46, 0.15], [-0.38, -1.25, 0.14], [0.05, 0.13, -1.13]]}, {"site": "O3", "mean": -1.17, "tensor": [[-1.05, -0.03, 0.28], [-0.04, -1.24, -0.11], [0.23, -0.07, -1.22]]}, {"site": "O4", "mean": -1.37, "tensor": [[-1.44, 0.01, 0.11], [0, -1.32, 0.22], [0.09, 0.18, -1.35]]}, {"site": "O5", "mean": -1.51, "tensor": [[-1.59, 0.03, 0.03], [0.05, -1.49, 0.05], [0.03, 0.05, -1.46]]}, {"site": "O6", "mean": -1.5, "tensor": [[-1.59, 0.03, 0.04], [0.05, -1.52, 0.04], [0.03, 0.08, -1.4]]}, {"site": "O7", "mean": -1.28, "tensor": [[-1.43, -0.01, 0.22], [-0.06, -1.24, -0.05], [0.15, -0.06, -1.16]]}, {"site": "O8", "mean": -1.38, "tensor": [[-1.45, -0.03, 0.07], [-0.05, -1.3, 0.23], [0.06, 0.19, -1.4]]}, {"site": "O9", "mean": -1.37, "tensor": [[-1.77, 0.09, 0.05], [-0.06, -1.17, -0.04], [0.19, 0.03, -1.17]]}, {"site": "O10", "mean": -1.42, "tensor": [[-1.51, 0.01, -0.06], [-0.01, -1.27, 0.06], [-0.08, 0.09, -1.49]]}, {"site": "O11", "mean": -1.45, "tensor": [[-1.45, -0.02, -0.09], [-0.01, -1.25, 0.07], [-0.08, 0.04, -1.63]]}, {"site": "O12", "mean": -1.04, "tensor": [[-0.96, 0.21, -0.16], [0.22, -1.13, -0.12], [-0.15, -0.09, -1.03]]}, {"site": "O13", "mean": -1.39, "tensor": [[-1.43, -0.01, 0.08], [-0.03, -1.34, 0.22], [0.07, 0.19, -1.4]]}, {"site": "O14", "mean": -1.47, "tensor": [[-1.61, -0.05, 0], [0.03, -1.38, 0], [0.03, -0.03, -1.41]]}, {"site": "O15", "mean": -1.61, "tensor": [[-1.7, 0.16, -0.7], [0.11, -1.09, 0.3], [-0.56, 0.29, -2.05]]}, {"site": "O16", "mean": -1.47, "tensor": [[-1.56, 0.04, 0], [0.05, -1.3, -0.02], [0.02, -0.16, -1.56]]}, {"site": "O17", "mean": -1.54, "tensor": [[-1.45, -0.33, 0.23], [-0.35, -1.5, 0.46], [0.29, 0.51, -1.67]]}, {"site": "O18", "mean": -1.38, "tensor": [[-1.41, -0.03, 0.11], [-0.02, -1.39, 0.24], [0.09, 0.26, -1.33]]}, {"site": "O19", "mean": -1.19, "tensor": [[-0.9, 0.08, 0.1], [0.12, -1.2, 0.15], [0.07, 0.09, -1.47]]}, {"site": "O20", "mean": -1.46, "tensor": [[-1.46, -0.02, -0.08], [-0.01, -1.31, 0.05], [-0.06, 0.04, -1.63]]}], "infrared_active_frequencies_cm-1": [72, 93, 95, 102, 110, 120, 131, 136, 145, 149, 154, 158, 160, 164, 171, 176, 180, 186, 188, 193, 198, 203, 210, 216, 223, 228, 233, 242, 248, 250, 258, 260, 264, 266, 268, 272, 274, 278, 281, 285, 302, 310, 321, 324, 336, 342, 345, 353, 360, 367, 371, 384, 388, 402, 406, 412, 413, 421, 424, 425, 429, 432, 436, 444, 456, 479, 491, 510, 513, 522, 526, 532, 537, 542, 547, 550, 555, 565, 573, 589, 602, 611, 624, 642, 656, 668, 690, 692, 701, 713, 717, 730, 748, 750, 762, 793, 799, 815, 825, 837, 860, 868, 876, 903, 916, 918, 932, 948, 963, 993, 1004, 1010, 1015, 1020, 1086, 1384, 1450, 1634, 1666, 1675, 1694, 1719, 2936, 2966, 3109, 3171, 3268, 3375, 3543, 3605, 3617, 3650, 3661, 3674, 3694, 3696, 3705, 3734, 3740, 3753, 3788, 3813, 3827, 3835], "permittivity_that_each_adds": [0.1, 0.01, 0.01, 0.04, 0.03, 0.02, 0.01, 0.02, 0.04, 0.04, 0.02, 0.0, 0.01, 0.01, 0.05, 0.02, 0.02, 0.01, 0.02, 0.25, 0.07, 0.13, 0.04, 0.04, 0.03, 0.01, 0.04, 0.02, 0.06, 0.02, 0.08, 0.25, 0.06, 0.09, 0.16, 0.03, 0.1, 0.04, 0.01, 0.09, 0.03, 0.02, 0.08, 0.08, 0.01, 0.05, 0.02, 0.0, 0.0, 0.01, 0.01, 0.0, 0.0, 0.0, 0.05, 0.0, 0.02, 0.06, 0.06, 0.02, 0.06, 0.0, 0.02, 0.01, 0.0, 0.21, 0.02, 0.06, 0.04, 0.04, 0.02, 0.01, 0.05, 0.01, 0.01, 0.04, 0.05, 0.04, 0.02, 0.01, 0.01, 0.07, 0.0, 0.02, 0.09, 0.0, 0.0, 0.02, 0.0, 0.0, 0.02, 0.01, 0.0, 0.01, 0.0, 0.0, 0.01, 0.01, 0.01, 0.0, 0.01, 0.0, 0.0, 0.01, 0.0, 0.01, 0.0, 0.0, 0.0, 0.01, 0.01, 0.01, 0.0, 0.0, 0.0, 0.03, 0.03, 0.0, 0.0, 0.0, 0.0, 0.0, 0.02, 0.01, 0.01, 0.0, 0.01, 0.0, 0.0, 0.0, 0.0, 0.0, 0.0, 0.0, 0.0, 0.0, 0.0, 0.0, 0.0, 0.0, 0.0, 0.0, 0.0, 0.0], "other_optical_frequencies_cm-1": [], "highest_polar_longitudinal_frequency_cm-1": 3837}, "ground_state": {"method": "r²SCAN+rVV10", "program": "dft", "energy_above_hull_meV_per_atom": 0, "magnetic_order": "none"}, "notes_on_the_results": {"notes": ["Light that passes straight through the layers has indices of 1.589 and 1.591, which differ by 0.002.", "For a field straight across the layers the static permittivity is 5.75. Of the 3.85 that the ions add to the mean permittivity, 0.25 comes from the vibration at 260 cm⁻¹ (kinetic energy 57% O and 37% Ca). The lowest vibration that adds 0.1 or more is at 72 cm⁻¹ (68% O and 15% Ca), and adds 0.10. The polar vibrations' mean frequency, weighted by what each adds and taken over inverse squares, is 221 cm⁻¹.", "The lowest optical vibration's kinetic energy is 68% O and 15% Ca, and the highest one's 94% H."], "on_the_method": {"known_error": "In our tests against measurements, in r²SCAN, electronic permittivities of main-group and closed-shell compounds were typically 4% too high (65 crystals), and static ones under 20 were 4% off (85, mostly measured at room temperature), but no tested crystal was molecular or hydrogen-bonded."}}, "run_times": {"this_property": ["r²SCAN+rVV10 finite-difference Γ-point phonons with their ground state (49 atoms, 24 k-points): 32 min on 16 vCPUs (Intel Xeon).", "r²SCAN DFPT permittivity and Born charges with their ground state (49 atoms, 24 k-points, further k-points of its own for the field's response): 35 s on 16 vCPUs (Intel Xeon).", "Together these used 8.6 vCPU-hours."]}}